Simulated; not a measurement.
{"formula": "VO2", "space_group": "C2/m", "property": "electric field gradients and quadrupole couplings", "method": {"name": "r²SCAN+U (U = 1 eV on V)", "program": "dft", "known_error": "In our tests on 74 crystals, none a known magnet or with a U, 83 quadrupole couplings lay typically 10% from the measured ones, but small ones can be far off, and in four salts with nearly degenerate d orbitals Fe's Mössbauer splittings were mostly 1.6 to 3 times too large."}, "notes": ["The gradients are for atoms at rest. Vzz is the tensor's principal value of largest size. A coupling is the size of eQVzz/h, for the isotope's tabulated quadrupole moment Q (Stone, IAEA, INDC(NDS)-0833, 2021). A site's number counts its element's sites in the structure's order.", "The gradients are those of the magnetic state, whose order, uneven filling of the orbitals or slight distortion can give a site a gradient or an asymmetry that the structure's symmetry forbids. Where it makes a site's atoms differ, the largest is given. An NQR line leaves out the hyperfine field of that order, which would split it.", "The remaining notes are on the crystal's structure and ground state.", "A real form can lie above another if it is made at high pressure or temperature. DFT can also misrank two forms, as r²SCAN puts rutile above anatase, and hcp Co above bcc.", "r²SCAN+U can choose the wrong magnetic order, or give one to a crystal that really has none.", "A U can give moments to a compound with one d electron that really has none, as it does the metal SrVO₃, and VO₂, whose ions really pair."], "caution": "The crystal's structure or ground state is in some doubt; see the notes after the results.", "structure": {"cell": {"a": 8.878, "b": 5.993, "c": 4.458, "beta": 90.48}, "sites": [["V", "4g", 0, 0.2396, 0], ["V", "4i", 0.2582, 0, 0.4866], ["O", "4i", 0.0972, 0, 0.7979], ["O", "4i", 0.3956, 0, 0.1997], ["O", "8j", 0.149, 0.2561, 0.2984]], "relaxed_in": "r²SCAN+U (U = 1 eV on V)", "starting_structure": "a calculated one from the Materials Project"}, "values": {"sites": {"V1": {"Vzz_1e21_V_per_m2": 4.0, "asymmetry": 0.4, "Vzz_axis": "towards a neighbouring O", "isotope": "51V", "quadrupole_coupling_size_MHz": 5.03, "highest_NQR_line_MHz": 1.06}, "V2": {"Vzz_1e21_V_per_m2": 4.74, "asymmetry": 0.23, "Vzz_axis": "towards a neighbouring O", "isotope": "51V", "quadrupole_coupling_size_MHz": 5.95, "highest_NQR_line_MHz": 1.27}, "O1": {"Vzz_1e21_V_per_m2": -2.24, "asymmetry": 0.51, "isotope": "17O", "quadrupole_coupling_size_MHz": 1.39, "highest_NQR_line_MHz": 0.398}, "O2": {"Vzz_1e21_V_per_m2": -2.46, "asymmetry": 0.09, "isotope": "17O", "quadrupole_coupling_size_MHz": 1.52, "highest_NQR_line_MHz": 0.456}, "O3": {"Vzz_1e21_V_per_m2": -2.8, "asymmetry": 0.33, "isotope": "17O", "quadrupole_coupling_size_MHz": 1.73, "highest_NQR_line_MHz": 0.509}}}, "ground_state": {"method": "r²SCAN+U", "program": "dft", "energy_above_hull_meV_per_atom": 9, "magnetic_order": "ferromagnetic", "kind_of_order_is_decided_in_this_method": false}, "notes_on_the_results": {"notes": ["By Löwdin's projections, V1's d orbitals hold 3.12 electrons, and dxy + dx²−y² − (dxz + dyz)/2 − dz² is +0.55, with z along the axis of Vzz; V2's d orbitals hold 3.12 electrons, and dxy + dx²−y² − (dxz + dyz)/2 − dz² is +0.53, with z along the axis of Vzz. These counts move charge from anions to cations, so they compare only between sites with like neighbours, and to about 0.03 electron. A positive imbalance makes Vzz more positive, but uneven p orbitals, which aren't counted, often outweigh it.", "The remaining notes are on the crystal's structure and ground state.", "The crystal lies 9 meV per atom above another structure of this formula, one from our own calculations in space group P2_1/c.", "The magnetic order is undecided, since the lowest states are too close to rank with confidence.", "The gap depends on the order: in r²SCAN+U and on the same k-points, another state, with opposed spins and no net moment, has a gap that is 0.49 eV wider.", "The electrons with a U may settle in several states, and this is the lowest that a search found in this cell."]}, "run_times": {"this_property": ["r²SCAN+U single point with electric field gradients (12 atoms, 400 k-points, spin-polarised): 40 s on 16 vCPUs (AMD EPYC).", "r²SCAN+U single point (12 atoms, 400 k-points, spin-polarised): 40 s on 16 vCPUs (Intel Xeon).", "Together these used 21 vCPU-minutes."]}}